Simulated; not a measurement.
{"material": "amorphous Zn₀.₇Al₀.₃O₁.₁₅ on GaN", "family": "amorphous insulators on GaN and silicon carbide", "design": {"channel": "GaN", "host": "Zn", "guest": "Al", "share": 0.3, "nitrogen": 0}, "what": "one periodic stack of amorphous Zn₀.₇Al₀.₃O₁.₁₅ and GaN(0001), with two interfaces", "formula": "Al20Ga120Zn46H18N120O85", "method": "Quenched from the melt with the learned potential PET-MAD, and partly relaxed in r²SCAN with the channel's inner planes held. The barriers use this stack's line-up, HSE06 edges for the channel, and dielectric-dependent PBE0 edges for the vibrating glass. The channel is two mirrored halves, whose backs are capped with hydrogen and face each other across a gap.", "check_against_measurements": {"summary": "Barriers for holes were compared with 18 photoemission values from three groups, mostly of simple oxides on GaN. A change of insulator within one group's values was 0.63 eV off, against 1.03 eV for predicting no change, but among the metal oxides alone it was hardly better than predicting no change. Barriers for electrons failed the same check (1.6 eV off, no better than no change), and oxynitrides, the interface's own dipole and the other properties are unchecked.", "properties": {"barrier for holes": {"bar": "missed, with an error in a change of 0.63 eV, where 0.5 was allowed and predicting no change gives 1.03", "least_change_taken_as_resolved": "0.65 eV"}}, "failed": {"barrier for electrons": "an error in a change of 1.63 eV, against a bar of 0.50 and 1.60 for predicting no change"}}, "known_limit": "Against 12 measured cases on GaN and SiC, ten of this method's conduction edges were within about 0.8 eV, as often high as low. MgO's was about 3 eV too low, and that of an oxide of Al and Ti 1.5 eV too high. So a change in the barrier for electrons between insulators was no better than predicting none.", "caveats": ["By our own rule, a cell is partly crystallised if its cations' strongest Bragg peak is over half a perfect crystal's. Glassy ones have 0.15 to 0.4 of it, and some lie between.", "The hybrid's gaps of these glasses can miss those of real films by about 2 eV either way. Silica's is 9.9 eV against a measured 8.9 (Afanas'ev and Stesmans, 2000), and MgO's barriers on GaN are 2.3 eV for holes and 0.1 for electrons, against a measured 1.2 and 2.8 (Supardan and colleagues, 2019)."], "against_photoemission": "This very pair wasn't compared. In the check's ZnO on GaN, the barrier for holes is 0.71 eV below one group's measured value. This design may miss by another amount.", "quench_ps": 14.1, "partly_crystallised": false, "strongest_bragg_peak_of_the_cations": 0.334, "barriers_ev": {"electrons": 0.351, "holes": 0.949}, "r2scan_gap_at_one_k_point_ev": 1.998, "largest_force_left_ev_angstrom": 0.083, "structure_from_learned_potential": {"lattice_angstrom": [[9.567, 5.524, 0.0], [-9.567, 5.524, 0.0], [0.0, 0.0, 48.841]], "sites_fractional": [["Ga", 0.0047, 0.5006, 0.5723], ["Ga", 0.1671, 0.8374, 0.5751], ["Ga", 0.0034, 0.0062, 0.5754], ["Ga", 0.1706, 0.3345, 0.5749], ["Ga", 0.3364, 0.6698, 0.5727], ["Ga", 0.3388, 0.1691, 0.5755], ["Ga", 0.5051, 0.5034, 0.5735], ["Ga", 0.6706, 0.8348, 0.5718], ["Ga", 0.5021, 0.9993, 0.5757], ["Ga", 0.6693, 0.3328, 0.5733], ["Ga", 0.838, 0.6649, 0.5733], ["Ga", 0.8359, 0.169, 0.5756], ["N", 0.1682, 0.6714, 0.561], ["N", 0.336, 0.0014, 0.5622], ["N", 0.1726, 0.1691, 0.5619], ["N", 0.3361, 0.501, 0.5611], ["N", 0.5029, 0.836, 0.5605], ["N", 0.5028, 0.3343, 0.5614], ["N", 0.6723, 0.6671, 0.5604], ["N", 0.8381, 0.0053, 0.5612], ["N", 0.6682, 0.1653, 0.5618], ["N", 0.8366, 0.4985, 0.5602], ["N", 0.0014, 0.8372, 0.5619], ["N", 0.0036, 0.3328, 0.5614], ["Ga", 0.1669, 0.6678, 0.5211], ["Ga", 0.3339, 0.0003, 0.5219], ["Ga", 0.1676, 0.1669, 0.5217], ["Ga", 0.3334, 0.4997, 0.5212], ["Ga", 0.5003, 0.8342, 0.5209], ["Ga", 0.4999, 0.333, 0.5213], ["Ga", 0.6673, 0.6664, 0.5208], ["Ga", 0.8347, 0.0014, 0.5213], ["Ga", 0.6669, 0.1659, 0.5216], ["Ga", 0.8334, 0.4997, 0.5207], ["Ga", 0.0004, 0.8343, 0.5216], ["Ga", 0.0003, 0.3325, 0.5213], ["N", 0.0, 0.5, 0.5082], ["N", 0.1667, 0.8333, 0.5082], ["N", 0.0, 0.0, 0.5082], ["N", 0.1667, 0.3333, 0.5082], ["N", 0.3333, 0.6667, 0.5082], ["N", 0.3333, 0.1667, 0.5082], ["N", 0.5, 0.5, 0.5082], ["N", 0.6667, 0.8333, 0.5082], ["N", 0.5, 0.0, 0.5082], ["N", 0.6667, 0.3333, 0.5082], ["N", 0.8333, 0.6667, 0.5082], ["N", 0.8333, 0.1667, 0.5082], ["Ga", 0.0, 0.5, 0.4681], ["Ga", 0.1667, 0.8333, 0.4681], ["Ga", 0.0, 0.0, 0.4681], ["Ga", 0.1667, 0.3333, 0.4681], ["Ga", 0.3333, 0.6667, 0.4681], ["Ga", 0.3333, 0.1667, 0.4681], ["Ga", 0.5, 0.5, 0.4681], ["Ga", 0.6667, 0.8333, 0.4681], ["Ga", 0.5, 0.0, 0.4681], ["Ga", 0.6667, 0.3333, 0.4681], ["Ga", 0.8333, 0.6667, 0.4681], ["Ga", 0.8333, 0.1667, 0.4681], ["N", 0.1667, 0.6667, 0.455], ["N", 0.3333, 1.0, 0.455], ["N", 0.1667, 0.1667, 0.455], ["N", 0.3333, 0.5, 0.455], ["N", 0.5, 0.8333, 0.455], ["N", 0.5, 0.3333, 0.455], ["N", 0.6667, 0.6667, 0.455], ["N", 0.8333, 1.0, 0.455], ["N", 0.6667, 0.1667, 0.455], ["N", 0.8333, 0.5, 0.455], ["N", 0.0, 0.8333, 0.455], ["N", 1.0, 0.3333, 0.455], ["Ga", 0.1667, 0.6667, 0.4149], ["Ga", 0.3333, 1.0, 0.4149], ["Ga", 0.1667, 0.1667, 0.4149], ["Ga", 0.3333, 0.5, 0.4149], ["Ga", 0.5, 0.8333, 0.4149], ["Ga", 0.5, 0.3333, 0.4149], ["Ga", 0.6667, 0.6667, 0.4149], ["Ga", 0.8333, 1.0, 0.4149], ["Ga", 0.6667, 0.1667, 0.4149], ["Ga", 0.8333, 0.5, 0.4149], ["Ga", 0.0, 0.8333, 0.4149], ["Ga", 1.0, 0.3333, 0.4149], ["N", 0.0, 0.5, 0.4018], ["N", 0.1667, 0.8333, 0.4018], ["N", 0.0, 0.0, 0.4018], ["N", 0.1667, 0.3333, 0.4018], ["N", 0.3333, 0.6667, 0.4018], ["N", 0.3333, 0.1667, 0.4018], ["N", 0.5, 0.5, 0.4018], ["N", 0.6667, 0.8333, 0.4018], ["N", 0.5, 0.0, 0.4018], ["N", 0.6667, 0.3333, 0.4018], ["N", 0.8333, 0.6667, 0.4018], ["N", 0.8333, 0.1667, 0.4018], ["Ga", 0.0, 0.5, 0.3618], ["Ga", 0.1667, 0.8333, 0.3618], ["Ga", 0.0, 0.0, 0.3618], ["Ga", 0.1667, 0.3333, 0.3618], ["Ga", 0.3333, 0.6667, 0.3618], ["Ga", 0.3333, 0.1667, 0.3618], ["Ga", 0.5, 0.5, 0.3618], ["Ga", 0.6667, 0.8333, 0.3618], ["Ga", 0.5, 0.0, 0.3618], ["Ga", 0.6667, 0.3333, 0.3618], ["Ga", 0.8333, 0.6667, 0.3618], ["Ga", 0.8333, 0.1667, 0.3618], ["N", 0.1667, 0.6667, 0.3487], ["N", 0.3333, 1.0, 0.3487], ["N", 0.1667, 0.1667, 0.3487], ["N", 0.3333, 0.5, 0.3487], ["N", 0.5, 0.8333, 0.3487], ["N", 0.5, 0.3333, 0.3487], ["N", 0.6667, 0.6667, 0.3487], ["N", 0.8333, 1.0, 0.3487], ["N", 0.6667, 0.1667, 0.3487], ["N", 0.8333, 0.5, 0.3487], ["N", 0.0, 0.8333, 0.3487], ["N", 1.0, 0.3333, 0.3487], ["H", 0.3333, 1.0, 0.3278], ["H", 0.1667, 0.1667, 0.3278], ["H", 0.3333, 0.5, 0.3278], ["H", 0.5, 0.8333, 0.3278], ["H", 0.6667, 0.6667, 0.3278], ["H", 0.6667, 0.1667, 0.3278], ["H", 0.8333, 0.5, 0.3278], ["H", 0.0, 0.8333, 0.3278], ["H", 1.0, 0.3333, 0.3278], ["Ga", 0.994, 0.4981, 0.9984], ["Ga", 0.1608, 0.8308, 0.999], ["Ga", 0.0005, 0.0022, 0.0013], ["Ga", 0.1609, 0.3355, 0.9984], ["Ga", 0.3311, 0.667, 0.9999], ["Ga", 0.3316, 0.1682, 0.9981], ["Ga", 0.4961, 0.501, 0.0018], ["Ga", 0.6628, 0.8307, 0.0018], ["Ga", 0.4996, 0.0009, 0.0005], ["Ga", 0.6649, 0.3325, 0.0013], ["Ga", 0.8299, 0.6691, 0.0024], ["Ga", 0.8317, 0.1673, 0.0016], ["N", 0.1626, 0.6648, 0.0119], ["N", 0.3296, 0.9992, 0.0115], ["N", 0.1666, 0.1708, 0.0123], ["N", 0.3285, 0.4997, 0.0131], ["N", 0.4969, 0.8329, 0.0138], ["N", 0.4971, 0.3331, 0.0131], ["N", 0.6625, 0.6658, 0.0147], ["N", 0.8309, 0.9983, 0.0135], ["N", 0.6642, 0.1657, 0.0141], ["N", 0.8313, 0.502, 0.0133], ["N", 0.9988, 0.8348, 0.0142], ["N", 0.9966, 0.3353, 0.0134], ["Ga", 0.1659, 0.6662, 0.0525], ["Ga", 0.3326, 0.0, 0.0524], ["Ga", 0.1675, 0.1681, 0.0526], ["Ga", 0.3322, 0.4998, 0.053], ["Ga", 0.4993, 0.8331, 0.0534], ["Ga", 0.4994, 0.3328, 0.0531], ["Ga", 0.6662, 0.6665, 0.0541], ["Ga", 0.8332, 0.9998, 0.0535], ["Ga", 0.6664, 0.1663, 0.0536], ["Ga", 0.8337, 0.5001, 0.0532], ["Ga", 0.0005, 0.8338, 0.0536], ["Ga", 0.0003, 0.3342, 0.053], ["N", 0.0, 0.5, 0.0663], ["N", 0.1667, 0.8333, 0.0663], ["N", 0.0, 0.0, 0.0663], ["N", 0.1667, 0.3333, 0.0663], ["N", 0.3333, 0.6667, 0.0663], ["N", 0.3333, 0.1667, 0.0663], ["N", 0.5, 0.5, 0.0663], ["N", 0.6667, 0.8333, 0.0663], ["N", 0.5, 0.0, 0.0663], ["N", 0.6667, 0.3333, 0.0663], ["N", 0.8333, 0.6667, 0.0663], ["N", 0.8333, 0.1667, 0.0663], ["Ga", 0.0, 0.5, 0.1064], ["Ga", 0.1667, 0.8333, 0.1064], ["Ga", 0.0, 0.0, 0.1064], ["Ga", 0.1667, 0.3333, 0.1064], ["Ga", 0.3333, 0.6667, 0.1064], ["Ga", 0.3333, 0.1667, 0.1064], ["Ga", 0.5, 0.5, 0.1064], ["Ga", 0.6667, 0.8333, 0.1064], ["Ga", 0.5, 0.0, 0.1064], ["Ga", 0.6667, 0.3333, 0.1064], ["Ga", 0.8333, 0.6667, 0.1064], ["Ga", 0.8333, 0.1667, 0.1064], ["N", 0.1667, 0.6667, 0.1195], ["N", 0.3333, 1.0, 0.1195], ["N", 0.1667, 0.1667, 0.1195], ["N", 0.3333, 0.5, 0.1195], ["N", 0.5, 0.8333, 0.1195], ["N", 0.5, 0.3333, 0.1195], ["N", 0.6667, 0.6667, 0.1195], ["N", 0.8333, 1.0, 0.1195], ["N", 0.6667, 0.1667, 0.1195], ["N", 0.8333, 0.5, 0.1195], ["N", 0.0, 0.8333, 0.1195], ["N", 1.0, 0.3333, 0.1195], ["Ga", 0.1667, 0.6667, 0.1595], ["Ga", 0.3333, 1.0, 0.1595], ["Ga", 0.1667, 0.1667, 0.1595], ["Ga", 0.3333, 0.5, 0.1595], ["Ga", 0.5, 0.8333, 0.1595], ["Ga", 0.5, 0.3333, 0.1595], ["Ga", 0.6667, 0.6667, 0.1595], ["Ga", 0.8333, 1.0, 0.1595], ["Ga", 0.6667, 0.1667, 0.1595], ["Ga", 0.8333, 0.5, 0.1595], ["Ga", 0.0, 0.8333, 0.1595], ["Ga", 1.0, 0.3333, 0.1595], ["N", 0.0, 0.5, 0.1726], ["N", 0.1667, 0.8333, 0.1726], ["N", 0.0, 0.0, 0.1726], ["N", 0.1667, 0.3333, 0.1726], ["N", 0.3333, 0.6667, 0.1726], ["N", 0.3333, 0.1667, 0.1726], ["N", 0.5, 0.5, 0.1726], ["N", 0.6667, 0.8333, 0.1726], ["N", 0.5, 0.0, 0.1726], ["N", 0.6667, 0.3333, 0.1726], ["N", 0.8333, 0.6667, 0.1726], ["N", 0.8333, 0.1667, 0.1726], ["Ga", 0.0, 0.5, 0.2127], ["Ga", 0.1667, 0.8333, 0.2127], ["Ga", 0.0, 0.0, 0.2127], ["Ga", 0.1667, 0.3333, 0.2127], ["Ga", 0.3333, 0.6667, 0.2127], ["Ga", 0.3333, 0.1667, 0.2127], ["Ga", 0.5, 0.5, 0.2127], ["Ga", 0.6667, 0.8333, 0.2127], ["Ga", 0.5, 0.0, 0.2127], ["Ga", 0.6667, 0.3333, 0.2127], ["Ga", 0.8333, 0.6667, 0.2127], ["Ga", 0.8333, 0.1667, 0.2127], ["N", 0.1667, 0.6667, 0.2258], ["N", 0.3333, 1.0, 0.2258], ["N", 0.1667, 0.1667, 0.2258], ["N", 0.3333, 0.5, 0.2258], ["N", 0.5, 0.8333, 0.2258], ["N", 0.5, 0.3333, 0.2258], ["N", 0.6667, 0.6667, 0.2258], ["N", 0.8333, 1.0, 0.2258], ["N", 0.6667, 0.1667, 0.2258], ["N", 0.8333, 0.5, 0.2258], ["N", 0.0, 0.8333, 0.2258], ["N", 1.0, 0.3333, 0.2258], ["H", 0.3333, 1.0, 0.2467], ["H", 0.1667, 0.1667, 0.2467], ["H", 0.3333, 0.5, 0.2467], ["H", 0.5, 0.8333, 0.2467], ["H", 0.6667, 0.6667, 0.2467], ["H", 0.6667, 0.1667, 0.2467], ["H", 0.8333, 0.5, 0.2467], ["H", 0.0, 0.8333, 0.2467], ["H", 1.0, 0.3333, 0.2467], ["O", 0.8192, 0.6973, 0.9647], ["O", 0.3832, 0.0783, 0.7183], ["Zn", 0.6697, 0.1553, 0.9455], ["O", 0.6509, 0.8175, 0.9626], ["Al", 0.8742, 0.9745, 0.8349], ["O", 0.9505, 0.6682, 0.6857], ["O", 0.7428, 0.3879, 0.7098], ["Zn", 0.2103, 0.3842, 0.6865], ["O", 0.3357, 0.9038, 0.6673], ["O", 0.1717, 0.031, 0.66], ["O", 0.9682, 0.4913, 0.9604], ["O", 0.3314, 0.3702, 0.6591], ["Al", 0.0262, 0.3328, 0.7684], ["O", 0.0562, 0.3107, 0.9021], ["O", 0.5246, 0.8925, 0.7044], ["O", 0.8636, 0.956, 0.7135], ["Zn", 0.1514, 0.9821, 0.825], ["O", 0.5157, 0.5114, 0.6114], ["Zn", 0.5053, 0.5376, 0.6728], ["O", 0.5274, 0.9225, 0.8121], ["Zn", 0.9815, 0.3072, 0.9395], ["Zn", 0.4836, 0.1616, 0.7531], ["Zn", 0.5235, 0.8344, 0.6303], ["O", 0.3216, 0.5754, 0.708], ["O", 0.5895, 0.1955, 0.6646], ["O", 0.1675, 0.059, 0.8962], ["Al", 0.3546, 0.7453, 0.8982], ["Al", 0.9148, 0.6863, 0.8455], ["O", 0.0729, 0.7438, 0.8632], ["Zn", 0.8297, 0.9911, 0.9495], ["O", 0.2037, 0.3692, 0.8599], ["Zn", 0.2082, 0.0906, 0.6982], ["O", 0.1618, 0.645, 0.6643], ["O", 0.9049, 0.8296, 0.8329], ["O", 0.4659, 0.6396, 0.8246], ["O", 0.9862, 0.904, 0.7729], ["O", 0.9429, 0.3796, 0.8544], ["Al", 0.2423, 0.4004, 0.8958], ["Zn", 0.1424, 0.8188, 0.6808], ["Zn", 0.3638, 0.7342, 0.6787], ["Al", 0.5177, 0.8118, 0.838], ["O", 0.6731, 0.6178, 0.7978], ["O", 0.6744, 0.8288, 0.6089], ["O", 0.3306, 0.6715, 0.6101], ["Al", 0.8038, 0.4428, 0.9395], ["O", 0.8386, 0.8176, 0.6505], ["Zn", 0.6783, 0.8629, 0.8945], ["O", 0.9244, 0.5976, 0.8165], ["O", 0.3493, 0.1865, 0.9606], ["Al", 0.9777, 0.8326, 0.9499], ["Zn", 0.1003, 0.656, 0.9372], ["O", 0.6837, 0.3431, 0.6114], ["O", 0.0411, 0.3615, 0.6705], ["Zn", 0.5127, 0.631, 0.7848], ["Al", 0.5054, 0.8356, 0.9494], ["O", 0.675, 0.4933, 0.9303], ["Zn", 0.7881, 0.6408, 0.9], ["Zn", 0.28, 0.5181, 0.8357], ["O", 0.0123, 0.0281, 0.6132], ["Zn", 0.2657, 0.3439, 0.7484], ["Al", 0.0122, 0.5049, 0.679], ["Zn", 0.6608, 0.6534, 0.8369], ["O", 0.1858, 0.478, 0.7576], ["O", 0.4621, 0.6711, 0.6545], ["O", 0.6414, 0.3175, 0.7658], ["Zn", 0.6473, 0.4903, 0.7653], ["Zn", 0.0224, 0.8783, 0.6347], ["O", 0.5734, 0.0294, 0.757], ["O", 0.3529, 0.6867, 0.9618], ["O", 0.0867, 0.2084, 0.7679], ["O", 0.1775, 0.2369, 0.7139], ["O", 0.7545, 0.5909, 0.8621], ["Al", 0.6586, 0.6435, 0.9454], ["O", 0.1677, 0.6003, 0.8274], ["Zn", 0.5163, 0.3467, 0.6297], ["Zn", 0.9845, 0.0318, 0.8964], ["Zn", 0.9232, 0.8494, 0.7352], ["Zn", 0.2015, 0.1905, 0.6351], ["Zn", 0.1274, 0.8655, 0.8965], ["Al", 0.8411, 0.4874, 0.6237], ["Al", 0.0159, 0.2757, 0.8659], ["Al", 0.209, 0.5955, 0.7315], ["O", 0.3558, 0.1762, 0.6142], ["O", 0.1616, 0.8416, 0.6139], ["O", 0.6826, 0.8522, 0.8517], ["Al", 0.9852, 0.4784, 0.8219], ["O", 0.5313, 0.7565, 0.7559], ["O", 0.8263, 0.0205, 0.9123], ["O", 0.174, 0.3391, 0.6132], ["O", 0.9233, 0.5651, 0.913], ["Zn", 0.24, 0.1544, 0.9288], ["O", 0.6368, 0.6827, 0.6983], ["O", 0.9963, 0.9902, 0.9631], ["Al", 0.488, 0.8688, 0.7394], ["O", 0.0487, 0.538, 0.7153], ["O", 0.1538, 0.362, 0.9616], ["O", 0.9586, 0.359, 0.7974], ["O", 0.7936, 0.296, 0.9202], ["O", 0.5024, 0.5231, 0.9637], ["O", 0.5246, 0.9917, 0.963], ["O", 0.1139, 0.8088, 0.9621], ["Al", 0.6957, 0.3679, 0.6759], ["Zn", 0.7569, 0.2882, 0.7411], ["O", 0.8416, 0.6388, 0.6112], ["Zn", 0.3449, 0.5127, 0.6284], ["O", 0.3352, 0.3527, 0.9178], ["O", 0.2657, 0.9105, 0.8271], ["O", 0.8413, 0.1756, 0.614], ["Zn", 0.3935, 0.9576, 0.7969], ["Zn", 0.4888, 0.0423, 0.6895], ["O", 0.6893, 0.9814, 0.6558], ["Zn", 0.8039, 0.7048, 0.6825], ["Zn", 0.5055, 0.6168, 0.7276], ["Zn", 0.6792, 0.0042, 0.7846], ["O", 0.3075, 0.573, 0.9056], ["O", 0.4593, 0.4717, 0.7557], ["O", 0.3756, 0.7787, 0.8615], ["Zn", 0.4978, 0.352, 0.944], ["O", 0.514, 0.856, 0.9138], ["Zn", 0.8949, 0.5742, 0.7225], ["O", 0.8568, 0.4357, 0.6571], ["Zn", 0.698, 0.8959, 0.6903], ["O", 0.6703, 0.3205, 0.9641], ["O", 0.8372, 0.1598, 0.964], ["O", 0.6332, 0.4716, 0.6603], ["Zn", 0.338, 0.0033, 0.6338], ["O", 0.833, 0.0106, 0.8009], ["O", 0.1131, 0.8985, 0.7186], ["O", 0.5001, 0.9933, 0.6139], ["O", 0.6529, 0.6991, 0.9126], ["Zn", 0.0072, 0.3278, 0.6318], ["Zn", 0.8758, 0.7178, 0.7891], ["O", 0.073, 0.0871, 0.8199], ["O", 0.8266, 0.6473, 0.7491], ["O", 0.229, 0.7799, 0.9106], ["Al", 0.2165, 0.7569, 0.8451], ["Al", 0.0024, 0.0553, 0.787], ["Zn", 0.8934, 0.4199, 0.8887], ["Zn", 0.831, 0.9845, 0.6315], ["Zn", 0.6709, 0.1337, 0.6362], ["Al", 0.2569, 0.9294, 0.7385], ["O", 0.9994, 0.4994, 0.6109], ["O", 0.9285, 0.0981, 0.8611], ["O", 0.309, 0.0129, 0.7705], ["O", 0.9007, 0.2483, 0.7422], ["Zn", 0.6918, 0.6751, 0.6264], ["O", 0.2944, 0.7856, 0.7392], ["Zn", 0.9727, 0.1456, 0.7228], ["Zn", 0.1737, 0.6767, 0.626], ["Zn", 0.3275, 0.5049, 0.945], ["O", 0.9507, 0.8235, 0.9148]]}, "structure_after_r2scan": {"lattice_angstrom": [[9.567, 5.524, 0.0], [-9.567, 5.524, 0.0], [0.0, 0.0, 48.841]], "sites_fractional": [["Ga", 0.0034, 0.4991, 0.5725], ["Ga", 0.166, 0.836, 0.5755], ["Ga", 0.0022, 0.0046, 0.5756], ["Ga", 0.1694, 0.3331, 0.575], ["Ga", 0.3352, 0.6682, 0.573], ["Ga", 0.3379, 0.1677, 0.5756], ["Ga", 0.5042, 0.5021, 0.5737], ["Ga", 0.6697, 0.8335, 0.572], ["Ga", 0.5007, 0.9977, 0.576], ["Ga", 0.668, 0.3313, 0.5734], ["Ga", 0.837, 0.6629, 0.5736], ["Ga", 0.8347, 0.1676, 0.5756], ["N", 0.1672, 0.6701, 0.5612], ["N", 0.3349, 1.0, 0.5623], ["N", 0.1715, 0.1677, 0.562], ["N", 0.3354, 0.4998, 0.5612], ["N", 0.502, 0.8347, 0.5607], ["N", 0.5019, 0.3333, 0.5613], ["N", 0.6717, 0.6659, 0.5605], ["N", 0.8372, 0.004, 0.5612], ["N", 0.6669, 0.1637, 0.5618], ["N", 0.8357, 0.4971, 0.5601], ["N", 0.0003, 0.8357, 0.5621], ["N", 0.0026, 0.3317, 0.5614], ["Ga", 0.1667, 0.6678, 0.5212], ["Ga", 0.3338, 0.0001, 0.522], ["Ga", 0.1676, 0.1669, 0.5219], ["Ga", 0.3333, 0.4996, 0.5214], ["Ga", 0.5002, 0.8342, 0.5211], ["Ga", 0.4998, 0.333, 0.5214], ["Ga", 0.6673, 0.6663, 0.5209], ["Ga", 0.8346, 0.0014, 0.5215], ["Ga", 0.6667, 0.1656, 0.5217], ["Ga", 0.8334, 0.4996, 0.5207], ["Ga", 0.0002, 0.8341, 0.5218], ["Ga", 0.0002, 0.3325, 0.5214], ["N", 0.0, 0.5, 0.5082], ["N", 0.1667, 0.8333, 0.5082], ["N", 0.0, 0.0, 0.5082], ["N", 0.1667, 0.3333, 0.5082], ["N", 0.3333, 0.6667, 0.5082], ["N", 0.3333, 0.1667, 0.5082], ["N", 0.5, 0.5, 0.5082], ["N", 0.6667, 0.8333, 0.5082], ["N", 0.5, 0.0, 0.5082], ["N", 0.6667, 0.3333, 0.5082], ["N", 0.8333, 0.6667, 0.5082], ["N", 0.8333, 0.1667, 0.5082], ["Ga", 0.0, 0.5, 0.4681], ["Ga", 0.1667, 0.8333, 0.4681], ["Ga", 0.0, 0.0, 0.4681], ["Ga", 0.1667, 0.3333, 0.4681], ["Ga", 0.3333, 0.6667, 0.4681], ["Ga", 0.3333, 0.1667, 0.4681], ["Ga", 0.5, 0.5, 0.4681], ["Ga", 0.6667, 0.8333, 0.4681], ["Ga", 0.5, 0.0, 0.4681], ["Ga", 0.6667, 0.3333, 0.4681], ["Ga", 0.8333, 0.6667, 0.4681], ["Ga", 0.8333, 0.1667, 0.4681], ["N", 0.1667, 0.6667, 0.455], ["N", 0.3333, 1.0, 0.455], ["N", 0.1667, 0.1667, 0.455], ["N", 0.3333, 0.5, 0.455], ["N", 0.5, 0.8333, 0.455], ["N", 0.5, 0.3333, 0.455], ["N", 0.6667, 0.6667, 0.455], ["N", 0.8333, 1.0, 0.455], ["N", 0.6667, 0.1667, 0.455], ["N", 0.8333, 0.5, 0.455], ["N", 0.0, 0.8333, 0.455], ["N", 1.0, 0.3333, 0.455], ["Ga", 0.1667, 0.6667, 0.4149], ["Ga", 0.3333, 1.0, 0.4149], ["Ga", 0.1667, 0.1667, 0.4149], ["Ga", 0.3333, 0.5, 0.4149], ["Ga", 0.5, 0.8333, 0.4149], ["Ga", 0.5, 0.3333, 0.4149], ["Ga", 0.6667, 0.6667, 0.4149], ["Ga", 0.8333, 1.0, 0.4149], ["Ga", 0.6667, 0.1667, 0.4149], ["Ga", 0.8333, 0.5, 0.4149], ["Ga", 0.0, 0.8333, 0.4149], ["Ga", 1.0, 0.3333, 0.4149], ["N", 0.0, 0.5, 0.4018], ["N", 0.1667, 0.8333, 0.4018], ["N", 0.0, 0.0, 0.4018], ["N", 0.1667, 0.3333, 0.4018], ["N", 0.3333, 0.6667, 0.4018], ["N", 0.3333, 0.1667, 0.4018], ["N", 0.5, 0.5, 0.4018], ["N", 0.6667, 0.8333, 0.4018], ["N", 0.5, 0.0, 0.4018], ["N", 0.6667, 0.3333, 0.4018], ["N", 0.8333, 0.6667, 0.4018], ["N", 0.8333, 0.1667, 0.4018], ["Ga", 0.0, 0.5, 0.3618], ["Ga", 0.1667, 0.8333, 0.3618], ["Ga", 0.0, 0.0, 0.3618], ["Ga", 0.1667, 0.3333, 0.3618], ["Ga", 0.3333, 0.6667, 0.3618], ["Ga", 0.3333, 0.1667, 0.3618], ["Ga", 0.5, 0.5, 0.3618], ["Ga", 0.6667, 0.8333, 0.3618], ["Ga", 0.5, 0.0, 0.3618], ["Ga", 0.6667, 0.3333, 0.3618], ["Ga", 0.8333, 0.6667, 0.3618], ["Ga", 0.8333, 0.1667, 0.3618], ["N", 0.1667, 0.6667, 0.3487], ["N", 0.3333, 1.0, 0.3487], ["N", 0.1667, 0.1667, 0.3487], ["N", 0.3333, 0.5, 0.3487], ["N", 0.5, 0.8333, 0.3487], ["N", 0.5, 0.3333, 0.3487], ["N", 0.6667, 0.6667, 0.3487], ["N", 0.8333, 1.0, 0.3487], ["N", 0.6667, 0.1667, 0.3487], ["N", 0.8333, 0.5, 0.3487], ["N", 0.0, 0.8333, 0.3487], ["N", 1.0, 0.3333, 0.3487], ["H", 0.3333, 1.0, 0.3278], ["H", 0.1667, 0.1667, 0.3278], ["H", 0.3333, 0.5, 0.3278], ["H", 0.5, 0.8333, 0.3278], ["H", 0.6667, 0.6667, 0.3278], ["H", 0.6667, 0.1667, 0.3278], ["H", 0.8333, 0.5, 0.3278], ["H", 0.0, 0.8333, 0.3278], ["H", 1.0, 0.3333, 0.3278], ["Ga", 0.9944, 0.4979, 0.9985], ["Ga", 0.1614, 0.8303, 0.9989], ["Ga", 0.0015, 0.0017, 0.001], ["Ga", 0.1614, 0.3354, 0.9983], ["Ga", 0.3319, 0.667, 0.9998], ["Ga", 0.3326, 0.1678, 0.9976], ["Ga", 0.4967, 0.5007, 0.0015], ["Ga", 0.6634, 0.8304, 0.0016], ["Ga", 0.5003, 0.0006, 0.0002], ["Ga", 0.6658, 0.332, 0.001], ["Ga", 0.8306, 0.6691, 0.0023], ["Ga", 0.8326, 0.1668, 0.0014], ["N", 0.1634, 0.6646, 0.012], ["N", 0.3305, 0.999, 0.0114], ["N", 0.1676, 0.1706, 0.012], ["N", 0.3294, 0.4996, 0.013], ["N", 0.4979, 0.833, 0.0137], ["N", 0.4978, 0.3329, 0.0128], ["N", 0.6631, 0.6657, 0.0145], ["N", 0.8319, 0.9978, 0.0134], ["N", 0.6649, 0.1652, 0.014], ["N", 0.8316, 0.5019, 0.0133], ["N", 0.9996, 0.8345, 0.0141], ["N", 0.9972, 0.3351, 0.0134], ["Ga", 0.166, 0.6662, 0.0524], ["Ga", 0.3327, 0.0, 0.0522], ["Ga", 0.1676, 0.1681, 0.0524], ["Ga", 0.3322, 0.4998, 0.0529], ["Ga", 0.4994, 0.8333, 0.0534], ["Ga", 0.4994, 0.3328, 0.0529], ["Ga", 0.6661, 0.6665, 0.054], ["Ga", 0.8333, 0.9997, 0.0533], ["Ga", 0.6664, 0.1662, 0.0535], ["Ga", 0.8336, 0.5001, 0.0531], ["Ga", 0.0005, 0.8338, 0.0535], ["Ga", 0.0003, 0.3342, 0.053], ["N", 0.0, 0.5, 0.0663], ["N", 0.1667, 0.8333, 0.0663], ["N", 0.0, 0.0, 0.0663], ["N", 0.1667, 0.3333, 0.0663], ["N", 0.3333, 0.6667, 0.0663], ["N", 0.3333, 0.1667, 0.0663], ["N", 0.5, 0.5, 0.0663], ["N", 0.6667, 0.8333, 0.0663], ["N", 0.5, 0.0, 0.0663], ["N", 0.6667, 0.3333, 0.0663], ["N", 0.8333, 0.6667, 0.0663], ["N", 0.8333, 0.1667, 0.0663], ["Ga", 0.0, 0.5, 0.1064], ["Ga", 0.1667, 0.8333, 0.1064], ["Ga", 0.0, 0.0, 0.1064], ["Ga", 0.1667, 0.3333, 0.1064], ["Ga", 0.3333, 0.6667, 0.1064], ["Ga", 0.3333, 0.1667, 0.1064], ["Ga", 0.5, 0.5, 0.1064], ["Ga", 0.6667, 0.8333, 0.1064], ["Ga", 0.5, 0.0, 0.1064], ["Ga", 0.6667, 0.3333, 0.1064], ["Ga", 0.8333, 0.6667, 0.1064], ["Ga", 0.8333, 0.1667, 0.1064], ["N", 0.1667, 0.6667, 0.1195], ["N", 0.3333, 1.0, 0.1195], ["N", 0.1667, 0.1667, 0.1195], ["N", 0.3333, 0.5, 0.1195], ["N", 0.5, 0.8333, 0.1195], ["N", 0.5, 0.3333, 0.1195], ["N", 0.6667, 0.6667, 0.1195], ["N", 0.8333, 1.0, 0.1195], ["N", 0.6667, 0.1667, 0.1195], ["N", 0.8333, 0.5, 0.1195], ["N", 0.0, 0.8333, 0.1195], ["N", 1.0, 0.3333, 0.1195], ["Ga", 0.1667, 0.6667, 0.1595], ["Ga", 0.3333, 1.0, 0.1595], ["Ga", 0.1667, 0.1667, 0.1595], ["Ga", 0.3333, 0.5, 0.1595], ["Ga", 0.5, 0.8333, 0.1595], ["Ga", 0.5, 0.3333, 0.1595], ["Ga", 0.6667, 0.6667, 0.1595], ["Ga", 0.8333, 1.0, 0.1595], ["Ga", 0.6667, 0.1667, 0.1595], ["Ga", 0.8333, 0.5, 0.1595], ["Ga", 0.0, 0.8333, 0.1595], ["Ga", 1.0, 0.3333, 0.1595], ["N", 0.0, 0.5, 0.1726], ["N", 0.1667, 0.8333, 0.1726], ["N", 0.0, 0.0, 0.1726], ["N", 0.1667, 0.3333, 0.1726], ["N", 0.3333, 0.6667, 0.1726], ["N", 0.3333, 0.1667, 0.1726], ["N", 0.5, 0.5, 0.1726], ["N", 0.6667, 0.8333, 0.1726], ["N", 0.5, 0.0, 0.1726], ["N", 0.6667, 0.3333, 0.1726], ["N", 0.8333, 0.6667, 0.1726], ["N", 0.8333, 0.1667, 0.1726], ["Ga", 0.0, 0.5, 0.2127], ["Ga", 0.1667, 0.8333, 0.2127], ["Ga", 0.0, 0.0, 0.2127], ["Ga", 0.1667, 0.3333, 0.2127], ["Ga", 0.3333, 0.6667, 0.2127], ["Ga", 0.3333, 0.1667, 0.2127], ["Ga", 0.5, 0.5, 0.2127], ["Ga", 0.6667, 0.8333, 0.2127], ["Ga", 0.5, 0.0, 0.2127], ["Ga", 0.6667, 0.3333, 0.2127], ["Ga", 0.8333, 0.6667, 0.2127], ["Ga", 0.8333, 0.1667, 0.2127], ["N", 0.1667, 0.6667, 0.2258], ["N", 0.3333, 1.0, 0.2258], ["N", 0.1667, 0.1667, 0.2258], ["N", 0.3333, 0.5, 0.2258], ["N", 0.5, 0.8333, 0.2258], ["N", 0.5, 0.3333, 0.2258], ["N", 0.6667, 0.6667, 0.2258], ["N", 0.8333, 1.0, 0.2258], ["N", 0.6667, 0.1667, 0.2258], ["N", 0.8333, 0.5, 0.2258], ["N", 0.0, 0.8333, 0.2258], ["N", 1.0, 0.3333, 0.2258], ["H", 0.3333, 1.0, 0.2467], ["H", 0.1667, 0.1667, 0.2467], ["H", 0.3333, 0.5, 0.2467], ["H", 0.5, 0.8333, 0.2467], ["H", 0.6667, 0.6667, 0.2467], ["H", 0.6667, 0.1667, 0.2467], ["H", 0.8333, 0.5, 0.2467], ["H", 0.0, 0.8333, 0.2467], ["H", 1.0, 0.3333, 0.2467], ["O", 0.8206, 0.6984, 0.9647], ["O", 0.3797, 0.0695, 0.7188], ["Zn", 0.6716, 0.1531, 0.9454], ["O", 0.6512, 0.8158, 0.9625], ["Al", 0.8778, 0.9696, 0.835], ["O", 0.9458, 0.6518, 0.6856], ["O", 0.7399, 0.3704, 0.7099], ["Zn", 0.2065, 0.3763, 0.6868], ["O", 0.3302, 0.894, 0.6678], ["O", 0.1756, 0.0317, 0.6596], ["O", 0.9691, 0.4917, 0.9607], ["O", 0.3297, 0.3679, 0.6589], ["Al", 0.0242, 0.3232, 0.768], ["O", 0.0602, 0.3112, 0.9016], ["O", 0.5237, 0.8847, 0.7042], ["O", 0.8621, 0.9476, 0.7137], ["Zn", 0.1429, 0.9701, 0.8267], ["O", 0.5141, 0.5086, 0.6117], ["Zn", 0.5032, 0.5318, 0.673], ["O", 0.5241, 0.9095, 0.8114], ["Zn", 0.9825, 0.3003, 0.9389], ["Zn", 0.4766, 0.1536, 0.7541], ["Zn", 0.5216, 0.8314, 0.6306], ["O", 0.3211, 0.5685, 0.708], ["O", 0.5805, 0.1858, 0.6643], ["O", 0.1723, 0.0498, 0.8952], ["Al", 0.3583, 0.7397, 0.898], ["Al", 0.9173, 0.6787, 0.8457], ["O", 0.0721, 0.724, 0.8638], ["Zn", 0.8302, 0.9878, 0.9492], ["O", 0.208, 0.3637, 0.8597], ["Zn", 0.2095, 0.0822, 0.6982], ["O", 0.1592, 0.6326, 0.6642], ["O", 0.9224, 0.8331, 0.8358], ["O", 0.4706, 0.6317, 0.8249], ["O", 0.9869, 0.8934, 0.7727], ["O", 0.9477, 0.3757, 0.8541], ["Al", 0.2463, 0.3957, 0.8955], ["Zn", 0.1385, 0.802, 0.6821], ["Zn", 0.3614, 0.7258, 0.6789], ["Al", 0.5208, 0.8042, 0.8379], ["O", 0.6781, 0.6135, 0.7979], ["O", 0.6733, 0.8267, 0.6091], ["O", 0.3288, 0.6689, 0.6103], ["Al", 0.806, 0.4392, 0.9394], ["O", 0.8377, 0.8113, 0.6511], ["Zn", 0.6836, 0.8617, 0.8939], ["O", 0.9263, 0.5924, 0.8162], ["O", 0.3514, 0.1841, 0.9601], ["Al", 0.9797, 0.8312, 0.9496], ["Zn", 0.102, 0.6528, 0.9374], ["O", 0.6811, 0.3396, 0.6113], ["O", 0.0362, 0.351, 0.6709], ["Zn", 0.5189, 0.6287, 0.7848], ["Al", 0.5066, 0.834, 0.949], ["O", 0.6779, 0.4918, 0.9306], ["Zn", 0.7896, 0.6353, 0.8999], ["Zn", 0.2815, 0.5112, 0.835], ["O", 0.01, 0.0247, 0.6134], ["Zn", 0.2657, 0.3368, 0.7482], ["Al", 0.0075, 0.495, 0.6792], ["Zn", 0.6558, 0.638, 0.8369], ["O", 0.1847, 0.4687, 0.7575], ["O", 0.4635, 0.6681, 0.6546], ["O", 0.6369, 0.3073, 0.7661], ["Zn", 0.6448, 0.4805, 0.7655], ["Zn", 0.0236, 0.8794, 0.6357], ["O", 0.5788, 0.0265, 0.7561], ["O", 0.3541, 0.6862, 0.9619], ["O", 0.0838, 0.1974, 0.767], ["O", 0.1789, 0.2291, 0.7137], ["O", 0.7552, 0.5849, 0.8619], ["Al", 0.6605, 0.6423, 0.9452], ["O", 0.171, 0.5943, 0.8262], ["Zn", 0.5153, 0.3439, 0.6299], ["Zn", 0.9877, 0.0209, 0.8959], ["Zn", 0.9192, 0.8379, 0.7349], ["Zn", 0.2022, 0.1909, 0.6352], ["Zn", 0.1288, 0.8549, 0.8959], ["Al", 0.838, 0.4821, 0.624], ["Al", 0.0202, 0.2709, 0.8656], ["Al", 0.2083, 0.5872, 0.7317], ["O", 0.3547, 0.1744, 0.6141], ["O", 0.1591, 0.8387, 0.6142], ["O", 0.6867, 0.8483, 0.8515], ["Al", 0.9875, 0.4724, 0.8214], ["O", 0.5321, 0.7527, 0.7561], ["O", 0.8331, 0.0183, 0.9119], ["O", 0.1722, 0.3373, 0.6133], ["O", 0.9255, 0.5603, 0.9129], ["Zn", 0.2422, 0.144, 0.928], ["O", 0.6358, 0.6745, 0.6985], ["O", 0.9985, 0.9886, 0.9628], ["Al", 0.4882, 0.8637, 0.7392], ["O", 0.0483, 0.5297, 0.7154], ["O", 0.1547, 0.3616, 0.9614], ["O", 0.959, 0.3512, 0.7972], ["O", 0.7968, 0.293, 0.9201], ["O", 0.5033, 0.5225, 0.9634], ["O", 0.5257, 0.9896, 0.9628], ["O", 0.1147, 0.807, 0.9621], ["Al", 0.6912, 0.3563, 0.6761], ["Zn", 0.7446, 0.2632, 0.7414], ["O", 0.8373, 0.6326, 0.6113], ["Zn", 0.3429, 0.5106, 0.6288], ["O", 0.3362, 0.3436, 0.9175], ["O", 0.2629, 0.9027, 0.8282], ["O", 0.8386, 0.1727, 0.6139], ["Zn", 0.3881, 0.9459, 0.7977], ["Zn", 0.4855, 0.0331, 0.6897], ["O", 0.6897, 0.978, 0.656], ["Zn", 0.7993, 0.6888, 0.682], ["Zn", 0.5054, 0.611, 0.7278], ["Zn", 0.6762, 0.9885, 0.784], ["O", 0.3139, 0.5684, 0.9057], ["O", 0.4589, 0.4665, 0.7562], ["O", 0.3772, 0.7693, 0.8613], ["Zn", 0.4957, 0.3517, 0.9426], ["O", 0.5176, 0.8529, 0.9135], ["Zn", 0.8893, 0.5564, 0.723], ["O", 0.8515, 0.4233, 0.6569], ["Zn", 0.6984, 0.8881, 0.6901], ["O", 0.6737, 0.3174, 0.9641], ["O", 0.8389, 0.1566, 0.9639], ["O", 0.632, 0.4647, 0.6612], ["Zn", 0.3344, 0.0009, 0.6349], ["O", 0.831, 0.9964, 0.8007], ["O", 0.1106, 0.8873, 0.7181], ["O", 0.4969, 0.9893, 0.6141], ["O", 0.6575, 0.6979, 0.9123], ["Zn", 0.0046, 0.3243, 0.632], ["Zn", 0.8796, 0.7061, 0.7882], ["O", 0.0744, 0.0842, 0.8192], ["O", 0.8245, 0.6359, 0.7488], ["O", 0.2333, 0.774, 0.9109], ["Al", 0.2176, 0.7472, 0.845], ["Al", 0.002, 0.0454, 0.7866], ["Zn", 0.9022, 0.4169, 0.8888], ["Zn", 0.8304, 0.9812, 0.6318], ["Zn", 0.6688, 0.1283, 0.6364], ["Al", 0.253, 0.9194, 0.7386], ["O", 0.9967, 0.4963, 0.6109], ["O", 0.9325, 0.0931, 0.8613], ["O", 0.3059, 0.0006, 0.7709], ["O", 0.8993, 0.2392, 0.742], ["Zn", 0.6909, 0.6733, 0.6264], ["O", 0.294, 0.7779, 0.739], ["Zn", 0.974, 0.1365, 0.7235], ["Zn", 0.1713, 0.674, 0.6264], ["Zn", 0.3276, 0.5037, 0.9449], ["O", 0.9538, 0.8198, 0.9144]]}, "definitions": "The barrier for holes is the channel's valence edge less the insulator's, and that for electrons is the insulator's conduction edge less the channel's. By our own rule, the glass's valence edge passes over one filled level for every 20 anions, which in oxides usually puts it 0.2 to 0.7 eV under the highest, and with nitrogen can put it further. Its conduction edge passes over up to as many empty levels that are spread over fewer than ten atoms.", "run_times": ["r²SCAN and HSE06 on the channel's crystal (4 atoms): 11 s on 16 vCPUs (Intel Xeon).", "melt, quench and vibrations of the glass with PET-MAD, 6 runs (129 atoms): 1,602 to 2,040 s each on 4 vCPUs (AMD EPYC, Intel Xeon).", "r²SCAN relaxation of the glass in the DFT code, 6 runs (129 atoms): 251 to 1,633 s each on 16 vCPUs (Intel Xeon).", "levels of the glass in the DFT code, once with HSE06 and twice with dielectric-dependent PBE0, 6 runs (129 atoms): 436 to 1,385 s each on 16 vCPUs (Intel Xeon).", "melt and quench of the insulator on the channel with PET-MAD, 10 runs (319 atoms): 819 to 1,285 s each on 16 vCPUs (AMD EPYC, Intel Xeon).", "r²SCAN relaxation of the stack in the DFT code, 10 runs (409 atoms): 409 to 1,229 s each on 16 vCPUs (Intel Xeon)."]}